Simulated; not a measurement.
{"formula": "FeVAsO6", "space_group": "P4_2nm", "property": "lattice thermal conductivity", "of": {"temperature_K": 300}, "method": {"name": "the phonons' Boltzmann equation with three-phonon, four-phonon and isotope scattering but none by spins, and wave-like tunnelling between branches, on forces from r²SCAN+U", "program": "The DFT code, phono3py 4.13 and FourPhonon 1.3, with our own scripts for the force constants", "known_error": "In our test of r²SCAN near 300 K on 44 crystals that are bonded in three dimensions, it lay typically 13% above single crystals' measured values and 50% above polycrystals', and one in ten was off by a factor of 2. None of those was a metal or a magnet, or held hydrogen."}, "notes": ["The conductivity is a mean over directions, for the perfect lattice as it is at 0 K, whether or not that survives to this temperature.", "The force constants were fitted to the forces in 40 randomly displaced supercells, with Born charges found by perturbation theory with PBEsol+U, on the crystal as relaxed in that, with a U of 3.5 eV on Fe and 2.4 eV on V.", "The forces are those of the antiferromagnetic state that was calculated, at 0 K. Heat that the spins carry is left out, and so is their scattering of phonons. That scattering would lower the lattice's part, above all where the spins are disordered. In our test at 300 K, MnF₂, MnO and MnTe, and NiO and Fe₂O₃ with a U, came out at 0.7 to 1.4 times their measured conductivities, but Cr₂O₃ at 3.4 times.", "The strongest bonds set the cubic forces' share, which says little of a loosely held atom.", "The carriers' medians are weighted by the heat that each mode carries, and that of the free path needn't be the product of the other two. These medians follow whichever modes still carry the heat, so more scattering can raise them.", "Branches are counted from the lowest at each wavevector.", "The phonons' mesh has 405 wavevectors, and a listed mode's share of the heat is that of all its equivalent wavevectors together. The modes nearest Γ also stand for the longer waves that the mesh misses, so their shares, and those of the lowest frequencies, depend on the mesh.", "Tunnelling between branches is in the conductivity, and is left out of the shares of the heat and of the medians.", "The crystal is taken as perfectly ordered, and any mixing of its elements on one kind of site, as in a solid solution, would usually lower the conductivity, and greatly if their masses differ widely.", "The heat capacity and the diffusivity too are the vibrations' alone.", "Wavevectors q are in the reciprocal axes of the conventional cell.", "The remaining notes are on the crystal's structure and ground state.", "In our tests on oxides, the gap in r²SCAN with a U missed measured ones by 0.5 eV on average, and was about as often too wide as too narrow.", "r²SCAN+U can choose the wrong magnetic order, or give one to a crystal that really has none."], "structure": {"cell": {"a": 4.467, "c": 8.793}, "sites": [["Fe", "2a", 0, 0, 0], ["V", "2a", 0, 0, 0.3298], ["As", "2a", 0, 0, 0.6626], ["O", "4c", 0.1858, 0.1858, 0.5016], ["O", "4c", 0.1973, 0.1973, 0.817], ["O", "4c", 0.2103, 0.2103, 0.1657]], "relaxed_in": "r²SCAN+U (U = 2.5 eV on Fe and 1 eV on V)", "starting_structure": "a guess, made by putting other elements into another crystal's structure, and relaxing or resizing it with learned potentials"}, "values": {"conductivity_W_per_m_K": 13, "conductivity_by_axis_W_per_m_K": {"a": 13, "b": 13, "c": 15}, "isotopically_pure_conductivity_W_per_m_K": 13, "conductivity_in_100_nm_grains_W_per_m_K": 8.4, "conductivity_by_axis_within_one_100_nm_grain_W_per_m_K": {"a": 8.4, "b": 8.4, "c": 8.6}, "frequency_below_which_heat_is_carried_in_100_nm_grains_cm-1": {"50%": 133, "90%": 296}, "percent_of_heat_by_the_lowest_three_branches_in_100_nm_grains": 55, "lattice_thermal_diffusivity_mm2_per_s": 4.4, "isochoric_heat_capacity_MJ_per_m3_K": 3.03, "heat_carriers": {"median_free_path_nm": 42, "median_speed_km_per_s": 4.4, "median_lifetime_ps": 8.1, "percent_of_heat_capacity_that_carries_half_the_heat": 0.76}, "frequency_below_which_heat_is_carried_cm-1": {"50%": 98, "90%": 248}, "percent_of_heat_by_frequency_cm-1": {"0 to 50": 17, "50 to 100": 35, "100 to 150": 20, "150 to 200": 12, "200 to 250": 7, "250 to 300": 4, "300 to 350": 2, "over 350": 4}, "percent_of_heat_by_branch": {"1": 29, "2": 20, "3": 20, "4": 3, "5": 5, "6": 1, "7 to 54": 22}, "modes_that_carry_the_most_heat": [{"branch": 1, "at": "q = (1/9, 0, 0)", "equivalent_wavevectors": 4, "frequency_cm-1": 41, "speed_km_per_s": 4.8, "lifetime_ps": 77, "percent_of_heat": 6.4}, {"branch": 3, "at": "q = (1/9, 0, 1/5)", "equivalent_wavevectors": 8, "frequency_cm-1": 98, "speed_km_per_s": 8.6, "lifetime_ps": 14, "percent_of_heat": 5.8}, {"branch": 3, "at": "q = (0, 0, 1/5)", "equivalent_wavevectors": 2, "frequency_cm-1": 70, "speed_km_per_s": 9.2, "lifetime_ps": 37, "percent_of_heat": 4.8}, {"branch": 3, "at": "q = (1/9, 0, 0)", "equivalent_wavevectors": 4, "frequency_cm-1": 64, "speed_km_per_s": 7.6, "lifetime_ps": 16, "percent_of_heat": 3.4}, {"branch": 1, "at": "q = (0, 0, 1/5)", "equivalent_wavevectors": 2, "frequency_cm-1": 38, "speed_km_per_s": 4.8, "lifetime_ps": 77, "percent_of_heat": 2.8}, {"branch": 2, "at": "q = (0, 0, 1/5)", "equivalent_wavevectors": 2, "frequency_cm-1": 38, "speed_km_per_s": 4.8, "lifetime_ps": 77, "percent_of_heat": 2.8}, {"branch": 1, "at": "q = (1/9, 0, 1/5)", "equivalent_wavevectors": 8, "frequency_cm-1": 50, "speed_km_per_s": 4.3, "lifetime_ps": 24, "percent_of_heat": 2.6}, {"branch": 2, "at": "q = (1/9, 1/9, 0)", "equivalent_wavevectors": 4, "frequency_cm-1": 57, "speed_km_per_s": 4.6, "lifetime_ps": 39, "percent_of_heat": 2.5}], "heat_capacity_weighted_anharmonic_linewidth_percent_of_frequency": 1.6, "cubic_forces_at_classical_thermal_displacements_percent_of_harmonic": 12, "four_phonon_percent_of_heat_carrying_phonons_scattering": 5, "tunnelling_percent_of_conductivity": 5}, "ground_state": {"method": "r²SCAN+U", "program": "dft", "energy_above_hull_meV_per_atom": 4, "magnetic_order": "antiferromagnetic"}, "notes_on_the_results": {"notes": ["The conductivity would be 5% higher without four-phonon scattering, and 1% higher in the relaxation-time approximation.", "Our own correction for the longest sound waves, which phono3py's mesh samples poorly, gives 15% of the conductivity.", "The grains' walls are taken to scatter every phonon. The conductivity in grains includes 0.69 W/(m K) of tunnelling, which was calculated again with the walls' scattering added to the modes' widths. The values by axis within one grain include tunnelling.", "Tunnelling isn't calculated again for the mean values without four-phonon scattering and with one isotope of each element, but is held at 0.68 W/(m K).", "By the fitted force constants, the lowest optical mode at Γ is 138 cm⁻¹, moving the atoms mostly perpendicular to c, with 49% of its kinetic energy on V, 40% on As and 10% on O; and the lowest mode of the waves that double the cell, at Z, is 85 cm⁻¹, moving the atoms mostly perpendicular to c, with 28% of its kinetic energy on Fe, 28% on As, 24% on O and 21% on V. A mode can be low because its atoms are heavy, so these shares needn't show which atom is held most loosely.", "A separate calculation of its harmonic spectrum, by frozen waves, found no imaginary mode at its own wavevectors."]}, "run_times": {"this_property": ["Drawing of randomly displaced supercells: 3 s on 4 vCPUs (AMD EPYC).", "r²SCAN+U single point, 44 runs (spin-polarised): from 49 s (144 atoms, 4 k-points) to 9.0 min (180 atoms, 2×2×2 k-mesh) on 16 vCPUs, summing to 2.0 h.", "PBEsol+U single point, 2 runs (36 atoms, 32 k-points, spin-polarised): 24 to 40 s each on 4 vCPUs (Intel Xeon).", "PBEsol+U single point (36 atoms, 147 k-points, spin-polarised): 20 s on 16 vCPUs (Intel Xeon).", "PBEsol+U search for the lowest filling of the orbitals (36 atoms, 9 k-points, spin-polarised, light settings): 55 s on 4 vCPUs (Intel Xeon).", "PBEsol+U relaxation (36 atoms, 32 k-points, spin-polarised, 6 steps): 16 s on 16 vCPUs (Intel Xeon).", "PBEsol+U single point with band energies, 3 runs (36 atoms, 147 k-points, spin-polarised): from 40 s (bands at 14 k-points) to 56 s (bands at 40 k-points) on 16 vCPUs (Intel Xeon), summing to 2.3 min.", "PBEsol+U DFPT permittivity and Born charges with their ground state (36 atoms, 75 k-points, further k-points of its own for the field's response, spin-polarised): 71 s on 16 vCPUs (AMD EPYC).", "phono3py and FourPhonon, phonon Boltzmann transport with three-phonon scattering and randomly sampled four-phonon processes, after a fit of force constants to given forces (18 atoms, 405 three-phonon q-points): 2.2 min on 16 vCPUs (AMD EPYC).", "Together these used 33 vCPU-hours."]}}